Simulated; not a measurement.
{"step": "Al(N(CH3)2)2(Me-amd)* → Al(N(CH3)2)(Me-amd)* + N(CH3)2*", "abbreviations": {"Me-amd": "N,N'-dimethylacetamidinate, C4H9N2"}, "face": "NiAl(100)", "about": "Part of a network of reactions for the thermal atomic layer deposition of NiAl on itself. The slab was cut from the crystal at rev-vdW-DF2's lattice (a = 2.881 Å), and is 8.6 Å thick, with its lowest 57% of atoms held and Al outermost. In rev-vdW-DF2 its surface energy is 26% above that of the lowest face that was tried, (110), at chemical potentials midway between those of the film's equilibria with its two neighbouring solids. In rev-vdW-DF2's tests of this slab with Cl, CO and an adatom, a finer k-mesh than the energies' moved an energy of adsorption by up to 0.02 eV (1.4%), a wider cell (where the site was the same) by 0.007 eV (0.4%), and more held layers by 0.03 eV (1.9%), where the percentages are of those energies' mean size.", "method": "Plane-wave PAW DFT in our DFT code. rev-vdW-DF2 made the structures and vibrations, from starts that learned potentials proposed, and r²SCAN+rVV10, optB88-vdW and RPBE are single points on those structures. optB88-vdW is close kin to rev-vdW-DF2, so their agreement shows little, and RPBE has no dispersion, so it binds large fragments too weakly. A star marks what is adsorbed. Each fragment is alone in its cell on a clean face, where a film that grows is crowded and rough. Energies are electronic, with no zero-point energy unless they say so. The slab is Al72Ni54, with its lowest 72 atoms held, in a cell of 1.49 nm² by 27.5 Å, with a dipole correction. Its k-mesh is 2×2 shifted for structures and 3×3 shifted for energies, which are extrapolated from a Gaussian smearing of 0.2 eV. Each energy had a search for lower electronic states. rev-vdW-DF2's also tested for a magnet, and the other methods have spin only where it found one. Wavenumbers are with the slab held still, so by the reduced mass the stretch of a bond to one of its atoms is too low, by up to about half where that atom is much the lighter. Reactants and products are each at their lowest found, and apart, from runs that aren't among those timed here. Free molecules and solids were relaxed in rev-vdW-DF2 too, in cells and meshes of their own, and each method has one cutoff for them and the slab. Atoms count as bonded within 1.22 times the sum of their covalent radii plus 0.1 Å, and hollows of different stacking aren't told apart.", "search": "The learned potential PET-MAD began 18 scans and 40 guesses with the bonds half made, and refined the lowest, which it also tried at 24 other places. Another learned potential climbed from 32 copies of the lowest tops. A second search began from a low pose of Al(N(CH3)2)2(Me-amd)* that DFT had relaxed, and DFT also tried pulling that apart. DFT tried 3 of the lowest paths, and a lower one may exist. Moves between sites and conformers are taken to be faster than the step. One calculator jumped between all these structures, which is the likely cause of any warning on its trajectory's energy.", "known_errors": ["Against 15 barriers of small molecules on Ru, Rh, Ir and NiAl, derived from measurements (three are those of functionals that match molecular beams, one of them RPBE), the mean absolute error was 0.41 eV (46% of the mean size) in rev-vdW-DF2, 0.50 (55%) in r²SCAN+rVV10, 0.35 (39%) in optB88-vdW and 0.16 (18%) in RPBE. On average rev-vdW-DF2 put the 7 from the gas 0.56 eV (77%) too low, the 5 splittings on the surface 0.29 eV (31%) too low and the 3 recombinations 0.28 eV (22%) too high. In rev-vdW-DF2, 29 differences between them of over 0.2 eV (0.87 on average) were 58% off, and 86% had the right sign. So rev-vdW-DF2 missed our pass mark (0.2 eV and 25%, with differences under 50% off and 85% right in sign). RPBE met it. Trends between faces are barely tested. No measured case had a halogen, a precursor or a large ligand, or was on Mo or a silicide.", "In all 26 whole reactions that were checked against tabulated enthalpies (of metal halides, carbonyls and RuO₄), all four methods put the way from the gaseous precursor to the film too far uphill, by a mean 1.6 to 1.9 eV a molecule (47% to 57% of the mean size). Their spread doesn't show this error, and how it's shared among the steps is unknown.", "A random 162 steps were searched again on PET-MAD alone, about three times as hard and from another seed. In rev-vdW-DF2 its top was over 0.1 eV lower (about 14% of a typical barrier) in 24, and that much higher in 11. Only 10 of the lower ones were converged saddles that lead to the products, and those were at most 0.5 eV lower.", "As a test of the program alone, VASP made r²SCAN+rVV10 single points on the same structures for 1099 steps of smaller fragments without spin. Its barriers differed from our DFT code's by a mean 0.004 eV (0.6% of their mean size), and by at most 0.03."], "outcome": "On the lowest proposed path DFT found no saddle, and its start relaxed straight to the products. The top is no stationary point: DFT relaxed it with its reacting coordinates held where PET-MAD's path was highest, and with springs on any other bond within the adsorbate that was about to part.", "top_above_the_reactants_eV": {"rev-vdW-DF2": 0.79, "r²SCAN+rVV10": 0.93, "optB88-vdW": 0.75, "RPBE": 0.73, "range": "0.20 eV, 25% of their mean size (0.18 eV without RPBE)"}, "top_above_the_free_molecule_eV": {"rev-vdW-DF2": -3.24, "r²SCAN+rVV10": -3.44, "optB88-vdW": -3.42, "RPBE": -0.82, "range": "2.62 eV, 96% of their mean size (0.20 eV without RPBE)", "signs": "agree"}, "reaction_energy_eV": {"rev-vdW-DF2": -0.2, "r²SCAN+rVV10": -0.23, "optB88-vdW": -0.12, "RPBE": -0.12, "range": "0.11 eV, 66% of their mean size (0.11 eV without RPBE)", "signs": "agree"}, "rates": {"about": "By transition-state theory, at kT/h over the highest in free energy of the top and the two sides, with no tunnelling, diffusion or count of equivalent paths. Where two fragments meet, a constant is per site, and is to be multiplied by both coverages. The adsorbate's atoms vibrate harmonically on a rigid slab, with imaginary modes and those under 50 cm⁻¹ raised to that, which understates the entropy of what is loosely bound.", "°C": [200, 300, 400], "forward": {"rev-vdW-DF2_zero_point_change_to_the_top_eV": -0.05, "rev-vdW-DF2_prefactor_over_the_top_at_300_°C_per_s": "6.4e+12", "log10_rate_constant_per_s": {"rev-vdW-DF2": [4.9, 6.3, 7.3], "r²SCAN+rVV10": [3.3, 5.0, 6.2], "optB88-vdW": [5.4, 6.7, 7.6], "RPBE": [5.5, 6.8, 7.7], "range": [2.2, 1.8, 1.5], "range_without_RPBE": [2.1, 1.7, 1.4]}}, "backward": {"rev-vdW-DF2_zero_point_change_to_the_top_eV": -0.05, "rev-vdW-DF2_prefactor_over_the_top_at_300_°C_per_s": "2.8e+13", "log10_rate_constant_per_s": {"rev-vdW-DF2": [3.4, 5.2, 6.4], "r²SCAN+rVV10": [1.6, 3.7, 5.2], "optB88-vdW": [4.8, 6.4, 7.4], "RPBE": [4.9, 6.4, 7.5], "range": [3.3, 2.7, 2.3], "range_without_RPBE": [3.2, 2.7, 2.2]}}, "from_the_gas": {"about": "Of an ideal gas that is trapped at every collision, and then either leaves or takes this step, on 15 sites a nm².", "collisions_per_site_and_s_at_10_Pa": [5700.0, 5200.0, 4800.0], "log10_chance_per_collision": {"rev-vdW-DF2": [0.0, 0.0, 0.0], "r²SCAN+rVV10": [0.0, 0.0, 0.0], "optB88-vdW": [0.0, 0.0, 0.0], "RPBE": [-1.7, -3.2, -4.2], "range": [1.7, 3.2, 4.2], "range_without_RPBE": [0.0, 0.0, 0.0]}}}, "in_rev-vdW-DF2": {"apart": {"Al(N(CH3)2)2(Me-amd)*": "Al to 3 Al; N to 1 Al (×2); N to 2 Al; C to 1 Al", "Al(N(CH3)2)(Me-amd)*": "Al to 4 Al and 1 Ni; N to 1 Al (×2); N to 2 Al; C to 1 Al", "N(CH3)2*": "N to 2 Al"}, "along_the_path": {"top": {"eV_against_the_top_on_the_structures_mesh": 0.0, "parting_Al1–N15_Å": 2.2, "bonded": "Al to 2 Al; N to 1 Al (×3); C to 1 Al"}, "after": {"eV_against_the_top_on_the_structures_mesh": -0.77, "parting_Al1–N15_Å": 4.99, "bonded": "Al to 3 Al; N to 2 Al; N to 1 Al (×2); C to 1 Al"}}, "at_the_top": {"bonds_to_the_slab_Å": {"Al1–Al(s)": [2.52, 3.13], "N15–Al(s)": [2.01], "N24–Al(s)": [1.93], "C25–Al(s)": [2.08], "N30–Al(s)": [1.99]}, "own_bonds_Å": {"Al1–N6": 1.83, "C2–N6": 1.44, "N6–C7": 1.45, "Al1–N15": 2.2, "C11–N15": 1.49, "N15–C16": 1.48, "Al1–N24": 2.44, "C20–N24": 1.47, "N24–C25": 1.5, "C25–C26": 1.52, "Al1–N30": 2.0, "C25–N30": 1.59, "N30–C31": 1.48}, "bader_charge_e": "not given, as its basins were doubtful", "work_function_eV": {"clean": 4.24, "with_it": 3.75}, "largest_move_of_a_slab_atom_Å": 0.25, "wavenumbers_cm-1": "40 57 72 84 95 126 131 145 159 170 174 187 195 209 231 236 244 247 254 268 279 291 298 311 318 342 367 371 378 383 403 415 482 494 528 610 616 678 765 869 971 989 1004 1011 1023 1057 1063 1065 1067 1077 1080 1080 1098 1121 1125 1129 1162 1163 1179 1249 1346 1371 1382 1389 1393 1399 1403 1410 1415 1419 1421 1421 1426 1429 1433 1440 1440 1451 1457 1462 1470 2806 2814 2825 2842 2855 2861 2883 2884 2910 2915 2944 2946 2948 2952 2970 2985 2986 2987 3001 3005 3007", "structure_Å": "Al1 0.00 0.00 2.25; C2 -0.08 -0.02 5.18; H3 -0.31 -0.95 5.76; H4 -1.03 0.50 5.01; H5 0.53 0.62 5.87; N6 0.62 -0.29 3.95; C7 1.84 -1.02 4.17; H8 2.55 -0.46 4.83; H9 1.67 -2.00 4.67; H10 2.37 -1.22 3.22; C11 -0.73 -2.78 2.85; H12 -1.29 -3.73 2.75; H13 -0.63 -2.54 3.92; H14 0.29 -2.93 2.45; N15 -1.41 -1.69 2.12; C16 -2.69 -1.45 2.82; H17 -3.26 -0.64 2.33; H18 -2.50 -1.14 3.87; H19 -3.33 -2.34 2.83; C20 2.57 1.93 2.91; H21 2.12 1.76 3.90; H22 3.09 2.90 2.91; H23 3.33 1.15 2.77; N24 1.58 1.81 1.83; C25 0.38 2.71 1.88; C26 0.41 3.67 3.07; H27 0.43 3.16 4.05; H28 -0.45 4.35 3.05; H29 1.31 4.30 3.01; N30 -0.88 1.76 1.94; C31 -1.96 2.22 2.84; H32 -1.63 2.29 3.89; H33 -2.36 3.20 2.54; H34 -2.80 1.51 2.79; Al(s) -1.48 1.65 0.05; Al(s) 0.54 -0.38 -0.18; Al(s) -1.57 -2.17 0.18; Al(s) 2.36 1.69 0.07; Al(s) 0.40 3.73 0.07"}}, "notes": ["Whatever has over nine atoms other than H is in a wider cell than the rest. Each energy is taken against its own cell's clean slab.", "Another path has a saddle in rev-vdW-DF2, at +0.12 eV from this top.", "No barrier was sought between the gas and its adsorbed state."], "run_times": ["a search for a fragment's poses with the learned potential PET-MAD (160 atoms): 1,473 s on 16 vCPUs (AMD EPYC).", "a search for a step's saddles with the learned potential PET-MAD, 2 runs (160 atoms): 2,095 to 2,191 s each on 16 vCPUs (AMD EPYC, Intel Xeon).", "rev-vdW-DF2 search for a saddle and its ends in our DFT code, with the learned potential PET-MAD choosing the steps, 4 runs (160 atoms): 1,599 to 3,378 s each on 16 vCPUs (AMD EPYC, Intel Xeon).", "rev-vdW-DF2 relaxation of a slab in our DFT code (126 atoms): 69 s on 16 vCPUs (Intel Xeon).", "rev-vdW-DF2 single point on a slab in our DFT code, with a search for lower electronic states, 3 runs (126 to 160 atoms): 41 to 721 s each on 16 vCPUs (AMD EPYC).", "r²SCAN+rVV10 single point on a slab in our DFT code, with a search for lower electronic states, 2 runs (126 to 160 atoms): 311 to 400 s each on 16 vCPUs (AMD EPYC, Intel Xeon).", "optB88-vdW single point on a slab in our DFT code, with a search for lower electronic states, 2 runs (126 to 160 atoms): 99 to 259 s each on 16 vCPUs (AMD EPYC, Intel Xeon).", "RPBE single point on a slab in our DFT code, with a search for lower electronic states, 2 runs (126 to 160 atoms): 196 to 221 s each on 16 vCPUs (Intel Xeon).", "searches for saddles and their ends with a learned potential, and not DFT (160 atoms): 17 s on one shared H100.", "rev-vdW-DF2 force constants of an adsorbate by finite differences in our DFT code, 6 runs (160 atoms): 941 to 2,308 s each on 16 vCPUs (AMD EPYC, Intel Xeon)."]}